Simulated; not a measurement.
{"fragment": "CH3C(C)CCH3", "formula": "C5H6", "face": "Ru(0001)", "about": "Part of a network of reactions for the thermal atomic layer deposition of Ru on itself. The slab was cut from the crystal at rev-vdW-DF2's lattice (a = 2.711, c = 4.276 Å), and is 6.4 Å thick, with its lowest 50% of atoms held. In rev-vdW-DF2's tests of this slab with Cl, CO and an adatom, a finer k-mesh than the energies' moved an energy of adsorption by up to 0.01 eV (0.5%), a wider cell (where the site was the same) by 0.01 eV (0.6%), and more held layers by 0.07 eV (3.3%), where the percentages are of those energies' mean size.", "method": "Plane-wave PAW DFT. rev-vdW-DF2 made the structures and vibrations, from starts that learned potentials proposed, and r²SCAN+rVV10, optB88-vdW and RPBE are single points on those structures. optB88-vdW is close kin to rev-vdW-DF2, so their agreement shows little, and RPBE has no dispersion, so it binds large fragments too weakly. A star marks what is adsorbed. Each fragment is alone in its cell on a clean face, where a film that grows is crowded and rough. Energies are electronic, with no zero-point energy unless they say so. The slab is Ru64, with its lowest 32 atoms held, in a cell of 1.02 nm² by 25 Å, with a dipole correction. Its k-mesh is 2×2 shifted for structures and 3×3 shifted for energies, which are extrapolated from a Gaussian smearing of 0.2 eV. Each energy had a search for lower electronic states. rev-vdW-DF2's also tested for a magnet, and the other methods have spin only where it found one. Free molecules and solids were relaxed in rev-vdW-DF2 too, in cells and meshes of their own, and each method has one cutoff for them and the slab. Atoms count as bonded within 1.22 times the sum of their covalent radii plus 0.1 Å, and hollows of different stacking aren't told apart. Wavenumbers are with the slab held still, so by the reduced mass the stretch of a bond to one of its atoms is too low, by up to about half where that atom is much the lighter.", "search": "The learned potential PET-MAD relaxed 64 starts, which were made by docking it at random sites. It then tried 32 changes to the lowest. Another learned potential relaxed 96 more starts. DFT relaxed 3 of the proposed structures.", "known_errors": ["Against 9 binding energies of H, O and small molecules on Ru, Rh and Ir, derived from measurements, the mean absolute error was 0.33 eV (29% of the mean size) in rev-vdW-DF2, 0.49 (43%) in r²SCAN+rVV10, 0.33 (29%) in optB88-vdW and 0.29 (25%) in RPBE. In rev-vdW-DF2, all of them were too strong. RPBE's error is mostly that of NH₃ and two alkanes, which it binds too weakly or not at all. In rev-vdW-DF2, 7 differences between them of over 0.2 eV (0.61 on average) were 25% off, and 100% had the right sign. So rev-vdW-DF2 missed our pass mark (0.2 eV and 25%, with differences under 50% off and 85% right in sign). Trends between faces are barely tested. No measured case had a halogen, a precursor or a large ligand, or was on Mo or a compound.", "A random 75 early fragments were searched again, about three times as hard and from another seed. In rev-vdW-DF2 that found a state over 0.1 eV lower (3% of a mean formation energy) in 6 of them, by at most 0.8 eV. The larger ones among them had had about 50 to 65 starts on PET-MAD, where later ones have 112."], "first_starts_that_became_something_else_on_PET-MAD": {"cyclo[C(CH3)C(CH3)C]*": 1}, "formation_energy_eV": {"reaction": "5 CH4(g) → CH3C(C)CCH3* + 7 H2(g)", "rev-vdW-DF2": 3.42, "r²SCAN+rVV10": 3.78, "optB88-vdW": 3.55, "RPBE": 5.27, "range": "1.85 eV, 46% of their mean size (0.36 eV without RPBE)", "signs": "agree"}, "in_rev-vdW-DF2": {"bonded": "C to 3 Ru; C to 1 Ru; C to 2 Ru", "bonds_to_the_slab_Å": {"C1–Ru(s)": [1.98, 2.01, 2.09], "C2–Ru(s)": [2.24], "C7–Ru(s)": [2.11, 2.24]}, "own_bonds_Å": {"C1–C2": 1.44, "C2–C3": 1.51, "C2–C7": 1.44, "C7–C8": 1.51}, "bader_charge_e": -0.73, "bader_charges_e": {"C1": -0.52, "C2": -0.05, "C3": 0.03, "C7": -0.28, "C8": -0.01}, "work_function_eV": {"clean": 5.3, "with_it": 4.52}, "d_band_centre_of_the_bonded_atoms_when_clean_eV": -1.46, "largest_move_of_a_slab_atom_Å": 0.14, "wavenumbers_cm-1": "99 109 146 151 172 271 302 330 371 442 517 581 602 804 944 967 993 1020 1048 1248 1278 1324 1343 1369 1422 1434 1444 2579 2930 2936 2995 2997 3027", "poses_and_their_eV_above_it_on_the_structures_mesh": [["C to 3 Ru; C to 1 Ru; C to 2 Ru", 0.0], ["C to 3 Ru; C to 1 Ru; C to 2 Ru", 0.36]], "structure_Å": "C1 0.00 0.00 1.21; C2 -0.28 1.06 2.15; C3 0.59 1.25 3.37; H4 1.02 2.26 3.42; H5 0.00 1.07 4.28; H6 1.42 0.53 3.35; C7 -1.34 1.95 1.75; C8 -1.59 3.17 2.61; H9 -0.77 3.41 3.30; H10 -1.81 4.12 2.04; H11 -2.52 3.03 3.18; Ru(s) -1.39 -0.78 0.04; Ru(s) 1.49 -0.74 0.09; Ru(s) 0.10 1.73 0.04; Ru(s) -2.61 1.63 0.10"}, "run_times": ["a search for a fragment's poses with the learned potential PET-MAD (75 atoms): 210 s on 16 vCPUs (AMD EPYC).", "relaxations with a learned potential, and not DFT (75 atoms): 10 s on one shared H100.", "rev-vdW-DF2 relaxation of a slab, 4 runs (64 to 75 atoms): 29 to 130 s each on 16 vCPUs (AMD EPYC).", "rev-vdW-DF2 single point on a slab, with a search for lower electronic states, 3 runs (64 to 75 atoms): 18 to 319 s each on 16 vCPUs (AMD EPYC).", "r²SCAN+rVV10 single point on a slab, with a search for lower electronic states, 2 runs (64 to 75 atoms): 115 to 133 s each on 16 vCPUs (AMD EPYC).", "optB88-vdW single point on a slab, with a search for lower electronic states, 2 runs (64 to 75 atoms): 35 to 44 s each on 16 vCPUs (AMD EPYC).", "RPBE single point on a slab, with a search for lower electronic states, 2 runs (64 to 75 atoms): 31 to 39 s each on 16 vCPUs (AMD EPYC).", "rev-vdW-DF2 force constants of an adsorbate by finite differences in the DFT code, 2 runs (75 atoms): 391 to 415 s each on 16 vCPUs (AMD EPYC)."]}